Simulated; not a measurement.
{"formula": "In3CrCl6", "space_group": "R-3c", "property": "magnetic ordering temperature, exchange couplings and magnons", "method": {"name": "r²SCAN+U+rVV10 (U = 1 eV on Cr) fit to collinear orders' energies, with a classical Monte Carlo", "program": "The DFT code and UppASD 6.0.2", "known_error": "On oxides and fluorides with a U it was mostly too low, and came within a quarter of the measured ordering temperature for 7 of 9 in our first test but only 1 of 11 in a second, where it gave 0.1 to 2 times the measured one, and it was far too high for a ferromagnetic iodide."}, "notes": ["These values belong to the calculated collinear order, which may well not be the real one, and another order would have others.", "The couplings are from the energies of collinear orders, with the relaxed crystal held. 10 runs were made, in cells of up to 40 atoms. The k-meshes have 8 to 27 points.", "The Curie–Weiss temperature is much rougher than an ordering temperature, and can have the wrong sign where couplings compete.", "A coupling's neighbours are the number of such pairs that an atom of its first site has, on average.", "With the same couplings, quantum spins S would have mean-field and Curie–Weiss temperatures (S + 1)/S times as large as these classical ones.", "With a U the couplings and magnons may still be too strong. Classical spins order too low, which can hide that in the temperature.", "The remaining notes are on the crystal's structure and ground state.", "In our tests on five chlorides and bromides, the gap in r²SCAN with a U was up to 1.5 eV too narrow.", "r²SCAN+U+rVV10 can choose the wrong magnetic order, or give one to a crystal that really has none."], "caution": "Some of these results are doubtful; see the notes after them.", "values": {"curie_temperature_K": null, "mean_field_temperature_K": null, "curie_weiss_temperature_K": 5.5, "model_keeps_the_order": null, "magnon_bandwidth_meV": null, "mean_spins_with_what_they_induce_μB": {"Cr": 3.0}, "chief_couplings": [{"pair": "Cr–Cr", "distance_Å": 6.77, "neighbours": 2, "J_meV": -0.44}, {"pair": "Cr–Cr", "distance_Å": 7.24, "neighbours": 6, "J_meV": 0.18}, {"pair": "Cr–Cr", "distance_Å": 8.23, "neighbours": 6, "J_meV": 0.2}]}, "structure": {"cell": {"a": 11.913, "c": 13.546}, "sites": [["In", "18e", 0.3761, 0, 0.25], ["Cr", "6b", 0, 0, 0], ["Cl", "36f", 0.0197, 0.17, 0.3972]], "relaxed_in": "r²SCAN+U+rVV10 (U = 1 eV on Cr)", "starting_structure": "a calculated one from the Alexandria database"}, "ground_state": {"method": "r²SCAN+U+rVV10", "program": "dft", "energy_above_hull_meV_per_atom": 52, "magnetic_order": "ferromagnetic", "kind_of_order_is_decided_in_this_method": false}, "notes_on_the_results": {"notes": ["They are fitted to E = −Σ J e·e over pairs of unit vectors, so a positive J favours parallel spins. There are 3 couplings, out to 8.2 Å, which take in those of longer bonds. The fit misses the energies by 0.03 meV per spin, where those energies span 1.5 meV per spin. So large a misfit could hide weak couplings that matter, so the results are rough.", "All of one atom's couplings add up to: Cr +1.42 meV.", "Cooled in UppASD, the model ends in a spiral with a period of about 27 Å, 0.06 meV per spin below this order. That gain is 7.8% of the cooled state's energy. In that state the Cr–Cr pairs at 6.77 Å that are parallel in this order have a mean cosine of 0.00, and the Cr–Cr pairs at 8.23 Å that are parallel in this order have a mean cosine of +0.50. The gain is under twice what the fit misses its own energies by, so it doesn't show which state is really lower.", "In a classical Monte Carlo (UppASD) the cooled state orders at 3.5 K, against 6.0 K in mean field. Since that state isn't the collinear order that was calculated, neither of its temperatures is given as a value.", "The remaining notes are on the crystal's structure and ground state.", "The magnetic order is undecided, since the lowest states are too close to rank with confidence.", "The gap depends on the order: in r²SCAN+U+rVV10 and on the same k-points, another state, with opposed spins and no net moment, has a gap that is 0.09 eV wider."]}, "run_times": {"this_property": ["r²SCAN+U+rVV10 single point, 9 runs (spin-polarised): from 9 s (20 atoms, 3×3×3 k-mesh) to 27 s (40 atoms, 8 k-points) on 16 vCPUs (Intel Xeon), summing to 3.0 min.", "r²SCAN+U+rVV10 single point (20 atoms, 3×3×3 k-mesh, spin-polarised): 23 s on 4 vCPUs (Intel Xeon).", "UppASD, classical Heisenberg Monte Carlo temperature scan with the model's ground state (2 spins and 14 couplings per cell, supercells of some thousands of spins): 20 s on 16 vCPUs (AMD EPYC).", "Together these used 54 vCPU-minutes."]}}